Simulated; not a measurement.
{"subject": "InP with Sc on 6.25% of the In sites (1.2×10²¹ cm⁻³)", "series": ["Dopants on 6.25% of the In sites of InP (1.2×10²¹ cm⁻³)", "Sc on In in InP"], "host": {"name": "InP", "space_group": "F-43m", "conventional_vectors_ang": {"a": [5.886, 0.0, 0.0], "b": [0.0, 5.886, 0.0], "c": [0.0, 0.0, 5.886]}, "about": "Its lattice was relaxed beforehand in our DFT code, with r²SCAN+rVV10.", "conduction_edge_at": "Γ", "valence_edge_at": "Γ"}, "cell": {"about": "One neutral dopant in a periodic cell with the undoped lattice, so the dopants form an ordered array, all of them substitutional, with no pairs, clusters or compensating defects. It doesn't show whether so much can be dissolved, or how much of it would be active in a real sample. In particular, one neutral dopant can't form a negative DX centre by taking another's electron.", "formula": "In15P16Sc", "nearest_dopants_apart_ang": 10.2, "vectors_ang": [[-5.886, 5.886, 5.886], [5.886, -5.886, 5.886], [5.886, 5.886, -5.886]]}, "structure": {"method": "r²SCAN in VASP 6.6.1 (our patched build), on a k-mesh of 3×3×3, through Γ, with our own optimiser. PBEsol first relaxed 6 starts with no symmetry in a cell of 64 atoms: the dopant on its site, with its neighbours moved out or in, with a bond broken in either of two ways, and shaken. r²SCAN then relaxed the lowest few there, each with the symmetry that it nearly had, and the best once more with no symmetry and a bond stretched. The lowest, and up to three others that might be lower at this concentration, were then relaxed in this cell. A form with less symmetry is taken only if it's lower by about 0.03 eV. In r²SCAN, a dopant whose valence differs from the replaced atom's began with a moment, and unless one is given lost it, or was lower without it. A hybrid's own relaxation, which wasn't run, might trap a carrier that this leaves free.", "site": "In site, beside 4 P", "point_group": "-43m", "keeps_the_site's_symmetry": true, "dopant's_move_ang": 0.0, "bonds_ang": ["P 2.550", "P 2.550", "P 2.550", "P 2.550"], "the_replaced_atom's_bonds_ang": ["P 2.549", "P 2.549", "P 2.549", "P 2.549"], "atoms_near_the_dopant_ang": ["Sc 0.000 0.000 0.000", "P 1.472 -1.472 -1.472", "P -1.472 1.472 -1.472", "P -1.472 -1.472 1.472", "P 1.472 1.472 1.472", "In -0.010 -2.949 2.949", "In -0.010 2.949 -2.949", "In -2.949 -0.010 2.949", "In 2.949 2.949 0.010", "In 2.949 0.010 2.949", "In -2.949 2.949 -0.010", "In 0.010 2.949 2.949", "In 0.010 -2.949 -2.949", "In 2.949 -0.010 -2.949", "In 2.949 -2.949 -0.010", "In -2.949 0.010 -2.949", "In -2.949 -2.949 0.010"]}, "lattice_strain": {"method": "r²SCAN in VASP 6.6.1 (our patched build): the doped cell's stress, less the undoped cell's and corrected for the plane waves' cutoff and the forces left on its atoms, over the host's stiffness. This is the strain that would free the cell, to first order, averaged over the dopant's orientations. It includes the free carriers' own effect. The bands below are at the undoped lattice, and the gap's further change is the undoped host's under this strain, in r²SCAN.", "known_error": "Against measured lattices, for 17 dopants in Si, Ge, diamond, GaAs, GaSb and two oxides, the median error in the strain over the dopants' density was 0.25 Å³, or 9%, with every sign right, which passed our check. In those oxides, Nb's in SrTiO₃ was 1% too large, and Sn's in In₂O₃ 37% too small. It has no layered host.", "mean_linear_strain_percent": 0.047, "linear_strain_over_the_dopants'_density_ang3": 0.38, "gap's_further_change_eV": -0.008}, "bands": {"method": "Each method is a self-consistent run in VASP 6.6.1 (our patched build) on the structure above, with a Gaussian smearing of 0.08 eV and no spin–orbit coupling. Our own script unfolds its orbitals by projecting them on the host's Bloch states. A doped cell's band edge is where most of the weight of the host's edge state has gone, so the dopant's own states may lie in the gap beyond it. Where the dopant splits degenerate states, an edge or valley is the mean of those that fold onto one k-point of the cell. Changes are from the same cell with no dopant, and an edge's own shift is against the mean potential at the cores of the host's atoms beyond the dopant's neighbours. A share on an atom is that of the weight within all the atoms' spheres. Carriers count as free where over half of their orbital (or 35%, if that gives a whole number of them) lies on the host's few states nearest the edge, or nearly all on its nearest dozen, and the edge itself holds some. Two filled orbitals that share one such state evenly count as one. The plane waves reach 330 eV, with the PAW files In_d_GW, P_GW and Sc_sv. The array folds host states near the conduction edge onto each other, and the dopant's self-consistent potential mixes them. The scattering potential is the root-mean-square matrix element between those that first become nearly level, about 0.81 eV from the edge and 1.07 Å⁻¹ apart, times the cell's volume. Where a second band is nearly level at the same wavevector, the mean includes the element with it too, which may be zero by symmetry. In the Born approximation the rate of scattering between them goes as its square. It isn't a mobility, and says nothing of scattering between other states. It's left out where the dopant mixes them strongly with further levels. Levels are from the doped cell's valence edge, and their ranges are over the k-points that were run. The dopant's own are the states with over a quarter of their weight on it, within the energies that were looked at.", "known_error": "For 11 isovalent dopants in tetrahedral hosts and In₂O₃, HSE06's change of gap, with the lattice free, always had the measured sign, and a median error of 0.02 eV, or 18% (15 to 34% in the meta-GGAs). It missed our check on the differences between one host's dopants. In our tests on F in ZnO and Al in Si, a cutoff of 620 eV with finer grids moved the meta-GGAs' change of gap, Fermi level and mass by at most 1%. For Al in 54 atoms of Si, a finer k-mesh moved HSE06's by 3%, 1% and under 1%. The array's shape matters. For 147 dopants in two shapes of cell, scaled to one concentration, r²SCAN's change of gap differed by a median of 0.012 eV (28% of it), and for one in ten by over 0.04 eV, or more than its own size. ", "HSE06, a screened hybrid": {"k_mesh": "2×2×2, shifted off Γ", "spin": "It was run without spin.", "outcome": "It gives no free carriers.", "undoped_gap_eV": 1.389, "gap_change_eV": 0.29, "conduction_edge": {"shift_eV": 0.149, "weight_kept_percent": 95, "on_the_dopant_percent": 0.7}, "valence_edge": {"shift_eV": -0.141, "weight_kept_percent": 91, "on_the_dopant_percent": 4.5}, "gap_between_the_cell's_filled_and_empty_bands_at_the_k_points_run_eV": 1.679, "conduction_band_at_the_level_that_one_electron_for_each_dopant_would_reach": {"slope_over_the_undoped_band's": 0.83, "at_each_pair_of_k_points": [0.85, 0.84, 0.79], "with_only_the_seven_nearest_put_down_to_the_array": 0.71, "with_the_array's_own_slowing": 0.6, "weight_kept_percent": 59, "on_the_dopant_percent": 15.0, "mostly_in_its_shell": "d", "on_the_replaced_atom_when_undoped_percent": 3.5}, "scattering_potential_for_electrons_eV_ang3": 80.0, "dopant's_own_levels": [{"shell": "d", "lies": "in the conduction band", "mean_eV": 2.82, "filled_percent": 0, "on_the_dopant_percent": 48}, {"shell": "d", "lies": "in the conduction band", "mean_eV": 4.31, "range_eV": [4.27, 4.36], "filled_percent": 0, "on_the_dopant_percent": 41}, {"shell": "d", "lies": "in the conduction band", "filled_percent": 0, "on_the_dopant_percent": 26}], "energies_looked_at_eV": [-1.0, 5.0]}, "r²SCAN, a meta-GGA": {"k_mesh": "6×6×6, shifted off Γ", "spin": "It was run without spin.", "outcome": "It gives no free carriers.", "gap_change_eV": 0.291, "conduction_edge": {"shift_eV": 0.152, "weight_kept_percent": 94, "on_the_dopant_percent": 0.6}, "valence_edge": {"shift_eV": -0.139, "weight_kept_percent": 90, "on_the_dopant_percent": 5.1}, "gap_between_the_cell's_filled_and_empty_bands_at_the_k_points_run_eV": 1.367, "scattering_potential_for_electrons_eV_ang3": 77.0, "dopant's_own_levels": [{"shell": "d", "lies": "in the conduction band", "mean_eV": 2.36, "range_eV": [1.98, 3.41], "filled_percent": 0, "on_the_dopant_percent": 48}, {"shell": "d", "lies": "in the conduction band", "mean_eV": 3.9, "range_eV": [3.68, 4.07], "filled_percent": 0, "on_the_dopant_percent": 31}], "energies_looked_at_eV": [-1.0, 4.5]}, "TASK, a meta-GGA made for band gaps": {"k_mesh": "6×6×6, shifted off Γ", "spin": "It was run without spin.", "outcome": "It gives no free carriers.", "gap_change_eV": 0.29, "conduction_edge": {"shift_eV": 0.15, "weight_kept_percent": 93, "on_the_dopant_percent": 0.4}, "valence_edge": {"shift_eV": -0.14, "weight_kept_percent": 91, "on_the_dopant_percent": 4.5}, "gap_between_the_cell's_filled_and_empty_bands_at_the_k_points_run_eV": 2.105, "scattering_potential_for_electrons_eV_ang3": 76.0, "dopant's_own_levels": [{"shell": "d", "lies": "in the conduction band", "mean_eV": 2.84, "range_eV": [2.43, 3.87], "filled_percent": 0, "on_the_dopant_percent": 52}, {"shell": "d", "lies": "in the conduction band", "mean_eV": 4.43, "range_eV": [4.2, 4.56], "filled_percent": 0, "on_the_dopant_percent": 34}], "energies_looked_at_eV": [-1.1, 5.1]}, "LAK, a meta-GGA made for gaps and bonding": {"k_mesh": "6×6×6, shifted off Γ", "spin": "It was run without spin.", "outcome": "It gives no free carriers.", "gap_change_eV": 0.267, "conduction_edge": {"shift_eV": 0.136, "weight_kept_percent": 94, "on_the_dopant_percent": 0.6}, "valence_edge": {"shift_eV": -0.131, "weight_kept_percent": 91, "on_the_dopant_percent": 4.7}, "gap_between_the_cell's_filled_and_empty_bands_at_the_k_points_run_eV": 1.865, "scattering_potential_for_electrons_eV_ang3": 78.0, "dopant's_own_levels": [{"shell": "d", "lies": "in the conduction band", "mean_eV": 2.63, "range_eV": [2.28, 3.75], "filled_percent": 0, "on_the_dopant_percent": 54}, {"shell": "d", "lies": "in the conduction band", "mean_eV": 4.2, "range_eV": [4.0, 4.37], "filled_percent": 0, "on_the_dopant_percent": 31}], "energies_looked_at_eV": [-1.0, 4.9]}}, "run_times": ["PBEsol relaxation of a doped cell in VASP, 6 runs (64 atoms): 308 to 593 s each on 8 vCPUs (AMD EPYC).", "r²SCAN relaxation of a doped cell in VASP (64 atoms): 726 s on 16 vCPUs (Intel Xeon).", "r²SCAN relaxation of a doped cell in VASP (64 atoms): 1,627 s on 32 vCPUs (AMD EPYC).", "r²SCAN relaxation of a doped cell in VASP (32 atoms): 319 s on 8 vCPUs (AMD EPYC).", "r²SCAN stress of the doped cell in VASP (32 atoms): 575 s on 16 vCPUs (Intel Xeon).", "r²SCAN stress of the undoped cell in VASP (32 atoms): 750 s on 16 vCPUs (AMD EPYC).", "r²SCAN bands of the doped cell in VASP (32 atoms): 472 s on 16 vCPUs (Intel Xeon).", "r²SCAN bands of the undoped cell in VASP (32 atoms): 580 s on 16 vCPUs (Intel Xeon).", "TASK bands of the doped cell in VASP (32 atoms): 768 s on 16 vCPUs (AMD EPYC).", "TASK bands of the undoped cell in VASP (32 atoms): 611 s on 16 vCPUs (AMD EPYC).", "LAK bands of the doped cell in VASP (32 atoms): 549 s on 16 vCPUs (AMD EPYC).", "LAK bands of the undoped cell in VASP (32 atoms): 669 s on 16 vCPUs (AMD EPYC).", "HSE06 bands of the doped cell in VASP (32 atoms): 1,263 s on 32 vCPUs (AMD EPYC).", "HSE06 bands of the undoped cell in VASP (32 atoms): 1,481 s on 32 vCPUs (AMD EPYC)."]}